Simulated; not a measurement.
{"formula": "C2H3InO5", "space_group": "I-42d", "property": "spin–orbit splittings at the band edges", "method": {"name": "r²SCAN with spin–orbit coupling", "program": "dft", "known_error": "In our tests on 11 semiconductors with no atom heavier than tellurium, r²SCAN's split-off energies were typically 5% under the measured ones (in Carrier and Wei, arXiv:cond-mat/0403409), while its gaps are usually too narrow, and its spin splittings have had only one test against measurement (Sakano et al., arXiv:1205.3005)."}, "notes": ["The bands, and so the gap, were made self-consistent with spin–orbit coupling, with no atom moved.", "Coordinates of k are in the reciprocal axes of the conventional cell.", "The remaining notes are on the crystal's structure and ground state.", "The gap in r²SCAN+rVV10 is typically 20 to 30% too narrow, by our tests."], "values": {"r²SCAN_gap_without_the_coupling_eV": 5.1, "r²SCAN_gap_with_the_coupling_eV": 5.1, "valence_top_at": "near k = (0.96, 0, 0.26)", "conduction_bottom_at": "Γ", "valence_spin_splitting_meV": 0, "conduction_spin_splitting_meV": 0, "conduction_spin_splitting_coefficient_α_eV_Å": "under 0.05"}, "structure": {"cell": {"a": 12.297, "c": 6.15}, "sites": [["In", "8d", 0.1444, 0.25, 0.125], ["H", "8d", 0.8804, 0.25, 0.125], ["H", "16e", 0.0624, 0.1238, 0.6654], ["C", "16e", 0.0093, 0.6436, 0.4856], ["O", "8d", 0.8013, 0.25, 0.125], ["O", "16e", 0.0025, 0.1869, 0.9482], ["O", "16e", 0.1009, 0.6213, 0.5656]], "relaxed_in": "r²SCAN+rVV10", "starting_structure": "a measured one from the Crystallography Open Database"}, "ground_state": {"method": "r²SCAN+rVV10", "program": "dft", "energy_above_hull_meV_per_atom": 96, "magnetic_order": "none"}, "notes_on_the_results": {"notes": ["Without the coupling, neither edge is a threefold level that lies clear of the other bands, so no split-off energy is given.", "Spins at the valence edge: the band's two branches lie within 1 meV of each other. The edge is a valley away from the k-points at which time reversal makes them meet, so it has no linear coefficient.", "Spins at the conduction edge: the band's two branches lie within 1 meV of each other. Near Γ they have no splitting that is linear in k, or one with a coefficient under 0.05 eV Å."]}, "run_times": {"this_property": ["r²SCAN single point (44 atoms, 24 k-points): 17 s on 4 vCPUs (AMD EPYC).", "r²SCAN single point (44 atoms, 81 k-points): 13 s on 16 vCPUs (AMD EPYC).", "r²SCAN single point with band energies, 2 runs (44 atoms, 24 k-points): 11 s (bands at 9 k-points) and 14 s (bands at 35 k-points) on 16 vCPUs (AMD EPYC).", "r²SCAN+SOC single point with band energies (44 atoms, 24 k-points, with a search for the band edges over many further k-points): 81 s on 16 vCPUs (AMD EPYC).", "Together these used 33 vCPU-minutes."]}}